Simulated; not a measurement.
{"formula": "La3V2N6", "space_group": "I4/mmm", "property": "Bader charges", "method": {"name": "r²SCAN, with Bader's analysis of the density", "program": "our DFT code", "known_error": "In our tests on over 100 crystals, our DFT code's and VASP's mean charges of an element differed by 0.01 e in the median, and by about 0.3 e at most, in perchlorates, where our DFT code's match a calculation with all the electrons."}, "notes": ["A Bader charge is not an oxidation state: in a salt it's usually smaller, and in an alloy it also counts how the atoms share the space.", "Our own script averages the atoms' charges, and gives any maximum of the density on a bond between two like atoms of a non-metal or metalloid to those atoms.", "Electrons between the atoms, as in an electride, count as an atom's unless the density has a maximum there."], "structure": {"cell": {"a": 3.898, "c": 20.02}, "sites": [["La", "2a", 0, 0, 0], ["La", "4e", 0, 0, 0.1773], ["V", "4e", 0, 0, 0.3964], ["N", "4e", 0, 0, 0.3071], ["N", "8g", 0, 0.5, 0.0872]], "relaxed_in": "r²SCAN", "starting_structure": "a measured one from the Crystallography Open Database"}, "values": {"mean_charges_e": {"La": 1.89, "V": 1.85, "N": -1.56}, "mean_basin_volumes_Å3": {"La": 18.4, "V": 8.1, "N": 13.4}}, "ground_state": {"method": "r²SCAN", "program": "our DFT code", "energy_above_hull_meV_per_atom": 0, "magnetic_order": "none"}, "run_times": {"this_property": ["Our DFT code, r²SCAN single point with Bader charges (11 atoms, 675 k-points): 11 s on 4 vCPUs (AMD EPYC)."]}}